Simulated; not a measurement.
{"formula": "Cu3SbS3", "space_group": "P2_12_12_1", "property": "Bader charges", "method": {"name": "r²SCAN, with Bader's analysis of the density", "program": "our DFT code", "known_error": "In our tests on over 100 crystals, our DFT code's and VASP's mean charges of an element differed by 0.01 e in the median, and by about 0.3 e at most, in perchlorates, where our DFT code's match a calculation with all the electrons."}, "notes": ["A Bader charge is not an oxidation state: in a salt it's usually smaller, and in an alloy it also counts how the atoms share the space.", "Our own script averages the atoms' charges, and gives any maximum of the density on a bond between two like atoms of a non-metal or metalloid to those atoms.", "The values leave out spin–orbit coupling.", "The remaining notes are on the crystal's structure and ground state.", "r²SCAN puts Cu's and Ag's filled d levels too high, so such a compound's gap is typically 0.6 to 1.1 eV too narrow, and can close."], "structure": {"cell": {"a": 6.503, "b": 8.031, "c": 10.268}, "sites": [["Cu", "4a", 0.0141, 0.0757, 0.0368], ["Cu", "4a", 0.0578, 0.6692, 0.0935], ["Cu", "4a", 0.1315, 0.8685, 0.4141], ["Sb", "4a", 0.1142, 0.7267, 0.7636], ["S", "4a", 0.1, 0.3164, 0.9263], ["S", "4a", 0.0988, 0.3379, 0.5553], ["S", "4a", 0.123, 0.0498, 0.2472]], "relaxed_in": "r²SCAN", "starting_structure": "a calculated one from the Materials Project"}, "values": {"mean_charges_e": {"Cu": 0.48, "Sb": 1.17, "S": -0.87}, "mean_basin_volumes_Å3": {"Cu": 13.8, "Sb": 24.0, "S": 22.8}}, "ground_state": {"method": "r²SCAN", "program": "our DFT code", "energy_above_hull_meV_per_atom": 39, "magnetic_order": "none"}, "run_times": {"this_property": ["Our DFT code, r²SCAN single point with Bader charges (28 atoms, 72 k-points): 33 s on 16 vCPUs (AMD EPYC)."]}}